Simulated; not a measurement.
{"formula": "YPd2Sb", "space_group": "Fm-3m", "property": "shifts of the vibrations at Γ with pressure", "method": {"name": "harmonic modes at Γ, from force constants by perturbation theory in r²SCAN, in cells with 2% less and more volume, with the shape and atoms relaxed", "program": "The DFT code, with our own scripts for the modes and their slopes", "known_error": "In our only test on a metal, Sb, the slope was nearly twice the measured one, while in 14 insulators without moments, half of 62 measured slopes, all under 10 cm⁻¹ per GPa, were met within 0.4."}, "notes": ["A Grüneisen parameter is −d ln ν/d ln V, and a slope is that times the frequency over the bulk modulus, both at zero pressure and 0 K.", "In our tests, two codes' Grüneisen parameters differed by up to 0.15 for lines above 170 cm⁻¹, and mostly by up to 0.4 for those from 90 to 150, and none under 90 was compared. For a line near 90 cm⁻¹ that pressure softens fast, they were −5.9 and −4.4.", "In our tests on 20 non-magnetic metals in r²SCAN, 1.5 times the k-points along each axis changed the highest line's Grüneisen parameter by 3% or less in 18, and by 10 and 14% in the other two.", "The k-points can move a metal's low modes far: in our tests a denser mesh raised one by half in one metal, and made a large imaginary one real in another.", "The values leave out spin–orbit coupling."], "caution": "Some of these results are doubtful; see the notes after them.", "values": {"highest_mode_slope_cm-1_per_GPa": 2.9, "highest_mode_gruneisen_parameter": 2.1, "least_gruneisen_parameter_of_modes_from_50_cm-1": 2.1, "modes": [{"frequency_cm-1": 69, "symmetry": "T2g", "allowed_in": "Raman", "gruneisen_parameter": 4.8, "slope_cm-1_per_GPa": 2.9, "kinetic_energy_and_motion": "Pd 100%"}, {"frequency_cm-1": 84, "symmetry": "T1u", "allowed_in": "infrared", "gruneisen_parameter": 6.0, "slope_cm-1_per_GPa": 4.4, "kinetic_energy_and_motion": "Sb 51%, Pd 45%; stretches Pd–Sb"}, {"frequency_cm-1": 160, "symmetry": "T1u", "allowed_in": "infrared", "gruneisen_parameter": 2.1, "slope_cm-1_per_GPa": 2.9, "kinetic_energy_and_motion": "Y 75%, Sb 21%"}], "bulk_modulus_GPa": 115}, "structure": {"cell": {"a": 6.773}, "sites": [["Y", "4a", 0, 0, 0], ["Pd", "8c", 0.25, 0.25, 0.25], ["Sb", "4b", 0.5, 0.5, 0.5]], "relaxed_in": "r²SCAN", "starting_structure": "a calculated one from the Materials Cloud three-dimensional crystals database, as copied in the data set Massive Atomic Diversity"}, "ground_state": {"method": "r²SCAN", "program": "dft", "energy_above_hull_meV_per_atom": 120, "magnetic_order": "none"}, "notes_on_the_results": {"notes": ["If it's really a metal, free electrons largely hide the infrared lines.", "Its harmonic spectrum, by frozen waves, has a mode of 42i cm⁻¹ at X, so the crystal may distort at 0 K, and all of this is for the undistorted structure."]}, "run_times": {"this_property": ["r²SCAN relaxation in a fixed cell, 3 runs (4 atoms, 14×14×14 k-mesh, 1 step): 10 to 20 s each on 4 vCPUs, summing to 41 s.", "r²SCAN DFPT Γ-point phonons with their ground state, 3 runs (4 atoms, 14×14×14 k-mesh): 2.0 to 2.1 min each on 16 vCPUs (AMD EPYC), summing to 6.2 min.", "Together these used 1.7 vCPU-hours."]}}